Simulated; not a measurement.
{"formula": "FeAsS", "space_group": "P2_1/c", "property": "self-trapping of a carrier as a small polaron", "of": {"carrier": "hole"}, "method": {"name": "r²SCAN supercell at one k-point, searched from several distortions in PBEsol, with the carrier's self-interaction avoided by taking its energy from an orbital of the distorted, neutral cell and its forces from a run with a twentieth of it", "program": "VASP 6.6.1, with our DFT code for the permittivities", "known_error": "In 34 cases in oxides and halides, of which only three were free holes, it agreed with measurement on whether a carrier traps itself."}, "notes": ["A starting distortion around a single atom was calculated for Fe and S, and for no other element. The ions of Fe are kept low-spin, and the method hasn't been tested on them."], "structure": {"cell": {"a": 5.697, "b": 5.643, "c": 5.714, "beta": 111.72}, "sites": [["Fe", "4e", 0.2126, 0.0087, 0.2038], ["As", "4e", 0.3527, 0.6304, 0.1288], ["S", "4e", 0.1523, 0.1304, 0.8225]], "relaxed_in": "r²SCAN", "starting_structure": "a measured one from the Crystallography Open Database"}, "values": {"trapping_energy_eV": 0.0}, "ground_state": {"method": "r²SCAN", "program": "our DFT code", "energy_above_hull_meV_per_atom": 5, "magnetic_order": "none"}, "notes_on_the_results": {"notes": ["The supercell has 72 atoms, and its images lie 10.7 Å apart. In that cell, at one mean-value k-point, away from Γ, VASP relaxed five starting distortions with PBEsol, in which none bound the hole, and then the likeliest of them with r²SCAN. In r²SCAN, at that k-point, the undistorted cell's highest filled orbital is 85% on Fe and 10% on As, counting only what lies within spheres about the atoms.", "No self-trapped hole was found. From the likeliest starting structure it spread too far to count as localised in both functionals, even when the forces that it exerts on the atoms were artificially increased. So the trapping energy is given as 0. A large polaron, wider than the cell, isn't ruled out.", "The remaining notes are on the crystal's structure and ground state.", "At its size, the gap in r²SCAN is typically 20 to 40% too narrow, by our tests, and can be under half the real one."]}, "run_times": {"this_property": ["Our DFT code, r²SCAN single point (12 atoms, 48 k-points): 8 s on 4 vCPUs (AMD EPYC).", "Our DFT code, r²SCAN DFPT Γ-point phonons, permittivity and Born charges with their ground state (12 atoms, 150 k-points, further k-points of its own for the field's response): 57 s on 16 vCPUs (AMD EPYC)."]}}